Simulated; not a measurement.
{"formula": "MnRh4Al3", "space_group": "Pmmm", "property": "magnetic moments under pressure", "method": {"name": "r²SCAN, from cells of slightly less and more volume with the shape and atoms relaxed, at 0 K", "program": "dft", "known_error": "In our tests of r²SCAN on three strongly magnetic metals, the net moment's fall with pressure was within 12% of the measured one in two of them, but three times too small in YFe₂, and in 29 crystals whose d ln m/d ln V was 1 or more, another meta-GGA found no magnetic order in half, and typically differed by a factor of two in the rest."}, "notes": ["The remaining notes are on the crystal's structure and ground state.", "r²SCAN can give a metal moments that are too large, or that the real one lacks, and can choose the wrong order."], "caution": "The crystal's structure or ground state is in some doubt; see the notes after the results.", "structure": {"cell": {"a": 2.996, "b": 4.233, "c": 8.457}, "sites": [["Mn", "1a", 0, 0, 0], ["Rh", "1f", 0.5, 0.5, 0], ["Rh", "1h", 0.5, 0.5, 0.5], ["Rh", "2s", 0.5, 0, 0.257], ["Al", "1c", 0, 0, 0.5], ["Al", "2r", 0, 0.5, 0.2473]], "relaxed_in": "r²SCAN", "starting_structure": "a calculated one from the Alexandria database"}, "values": {"log_moment_slope_with_log_volume": 0.32, "hydrostatic_bulk_modulus_GPa": 204}, "ground_state": {"method": "r²SCAN", "program": "dft", "energy_above_hull_meV_per_atom": 9, "magnetic_order": "ferromagnetic"}, "notes_on_the_results": {"notes": ["With 2% less and more volume (steps of 0.02 in ln V), and the shape and atoms relaxed, in the same magnetic order, the pressure changes by +4.27 and −3.89 GPa, which is a bulk modulus of 204 GPa. Each 1% of volume changes a by 0.34%, b by 0.34% and c by 0.33%.", "The integral of the spin density's size, which is 0.64 μB per atom, changes by −0.65% when squeezed and by +0.62% when stretched, so d ln m/d ln V is 0.32. The net moment changes by −0.023 and +0.021 μB per formula unit.", "The remaining notes are on the crystal's structure and ground state.", "The crystal lies 9 meV per atom above another structure of this formula, one built by analogy with a form of LiRh₄Al₃, in space group I4/mmm.", "A non-collinear magnetic order, of which none was calculated, is likely to be lower."]}, "run_times": {"this_property": ["r²SCAN relaxation in a fixed cell, 6 runs (8 atoms, 840 k-points, spin-polarised): from 14 s (1 step) to 17 s (3 steps) on 16 vCPUs (AMD EPYC), summing to 95 s."]}}